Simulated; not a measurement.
{"formula": "ZrTcSb", "space_group": "I4/mmm", "property": "electric field gradients and quadrupole couplings", "method": {"name": "r²SCAN", "program": "dft", "known_error": "In our tests on 74 crystals, 83 quadrupole couplings of various elements lay typically 10% from the measured ones, and within 25% four times in five, though small ones can be far off."}, "notes": ["The gradients are for atoms at rest. Vzz is the tensor's principal value of largest size. A coupling is the size of eQVzz/h, for the isotope's tabulated quadrupole moment Q (Stone, IAEA, INDC(NDS)-0833, 2021).", "Spin–orbit coupling is left out, which can move the gradients at and beside Sb. In our tests it moved some heavy elements' by next to nothing, and Bi's in Bi₂Se₃ by over half."], "caution": "Some of these results are doubtful; see the notes after them.", "structure": {"cell": {"a": 4.319, "c": 13.176}, "sites": [["Zr", "4e", 0, 0, 0.1348], ["Tc", "4c", 0, 0.5, 0], ["Sb", "4e", 0, 0, 0.3661]], "relaxed_in": "r²SCAN", "starting_structure": "a guess, made by putting other elements into another crystal's structure, and relaxing or resizing it with learned potentials"}, "values": {"sites": {"Zr": {"Vzz_1e21_V_per_m2": -4.49, "asymmetry": 0.0, "isotope": "91Zr", "quadrupole_coupling_size_MHz": 19.1, "highest_NQR_line_MHz": 5.74}, "Tc": {"Vzz_1e21_V_per_m2": -5.94, "asymmetry": 0.37, "isotope": "99Tc", "quadrupole_coupling_size_MHz": 18.5, "highest_NQR_line_MHz": 3.05}, "Sb": {"Vzz_1e21_V_per_m2": -3.83, "asymmetry": 0.0, "Vzz_axis": "along c (towards a neighbouring Zr)", "isotope": "121Sb", "quadrupole_coupling_size_MHz": 50.3, "highest_NQR_line_MHz": 15.1}}}, "ground_state": {"method": "r²SCAN", "program": "dft", "energy_above_hull_meV_per_atom": 0, "magnetic_order": "none"}, "notes_on_the_results": {"notes": ["By Löwdin's projections, Sb's p orbital along the axis of Vzz holds 1.26 electrons, and the two across it 1.22 each on average. These counts move charge from anions to cations, so they compare only between sites with like neighbours, and to about 0.03 electron. In our tests an imbalance of under 0.2 electron followed the gradient poorly.", "At Zr and Tc, a coarser mesh of k-points may change the gradient by up to a quarter, or by 0.04 × 10²¹ V/m² where it is small."]}, "run_times": {"this_property": ["r²SCAN single point with electric field gradients (6 atoms, 3,200 k-points): 6 s on 16 vCPUs (AMD EPYC).", "r²SCAN single point with electric field gradients (6 atoms, 1,728 k-points): 41 s on 4 vCPUs (Intel Xeon).", "r²SCAN single point (6 atoms, 800 k-points): 25 s on 4 vCPUs (Intel Xeon).", "Together these used 6.0 vCPU-minutes."]}}